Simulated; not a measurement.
{"formula": "Cd4TeSe3", "space_group": "Pmm2", "property": "point defect", "of": {"defect": "Se on Te's site"}, "method": {"name": "r²SCAN+rVV10 supercell at one k-point, searched from several starting structures in PBEsol, corrected for its size, and set against HSE06's band edges", "program": "VASP 6.6.1, with our DFT code for the band edges and the permittivity, and pydefect 0.10.1 for the correction", "known_error": "This sort of defect wasn't checked systematically, but donors' levels deeper than 0.1 eV were 0.4 eV from measured ones on average, and anion vacancies' 0.6 eV; formation energies were 0.5 eV off for Schottky and Frenkel pairs, nearly all in halides, and a like calculation of neutral oxygen vacancies was 0.8 eV off."}, "notes": ["Charges from +2 to −2 were calculated, in a supercell of 48 atoms whose images lie 10.7 Å apart. There, at one mean-value k-point, away from Γ, VASP relaxed 15 defect structures with PBEsol, and then, with r²SCAN+rVV10, the best at each charge that the defect held. A relaxation stops, often at its first step in the second functional, once it is predicted to gain under 4 meV more in the first or 8 meV in the second, and that gain is counted. One that runs out of steps may have up to 50 meV left. The size correction (after Kumagai and Oba) uses a static permittivity of 10.1 to 10.2 by axis.", "An electron that might trap itself beside it wasn't sought. Only the nearest neighbours are listed, so longer bonds may be left out.", "The remaining notes are on the crystal's structure and ground state.", "Without spin–orbit coupling, a narrow gap in r²SCAN+rVV10 of a compound of Sb, Te, Hg or Tl can be too wide as well as too narrow.", "With spin–orbit coupling a gap in r²SCAN+rVV10 is usually too narrow, so it needn't be nearer the real one than the gap without."], "caution": "Some of these results are doubtful; see the notes after them.", "structure": {"cell": {"a": 4.391, "b": 8.786, "c": 6.187}, "sites": [["Cd", "1a", 0, 0, 0], ["Cd", "1b", 0, 0.5, 0.038], ["Cd", "2h", 0.5, 0.2616, 0.5377], ["Te", "1c", 0.5, 0, 0.2792], ["Se", "1d", 0.5, 0.5, 0.278], ["Se", "2g", 0, 0.2585, 0.7789]], "relaxed_in": "r²SCAN+rVV10", "starting_structure": "a calculated one from the Materials Project"}, "values": {"stable_charges": null, "transition_levels": null, "formation_energy_with_fermi_level_at_valence_band_top_eV": null, "formation_energy_with_fermi_level_in_mid_gap_eV": null}, "ground_state": {"method": "r²SCAN+rVV10", "program": "our DFT code", "energy_above_hull_meV_per_atom": 8, "magnetic_order": "none"}, "notes_on_the_results": {"notes": ["The band edges are HSE06's, by our DFT code, 1.3 eV apart. Aligned by the mean electrostatic potential, HSE06's valence-band top lies 0.23 eV below r²SCAN+rVV10's, and its conduction-band bottom 0.23 eV above r²SCAN+rVV10's, whose gap is 0.82 eV with the supercell's settings. These values leave out spin–orbit coupling, which narrows the ground state's gap by 0.12 eV. Unless it is said below, a deep level stays put while those edges move, so its depth changes by that edge's shift.", "The defect's levels aren't settled, since at a charge of +2 the whole cell rearranged. Started from the same rearrangement, the perfect supercell gains nothing that matters in PBEsol, so the rearrangement is the defect's own, and reaches too far for this cell.", "The study goes on without counting those runs of the defect, so none of the numbers below is settled. That leaves no calculated state at a charge of +2, though one there may be stable. It may lie far lower, so any formation energy below may be far too high, and any charge beyond those that were calculated is a guess. The states that are counted give no level in the gap.", "At a charge of 0, it has 4 Cd at 2.67 Å, where Te had 4 Cd at 2.80 Å.", "Formation energy, not settled: −0.01 eV with the Fermi level in mid-gap (−0.01 eV at the valence-band top and −0.01 eV at the conduction-band bottom), under the conditions of growth that favour the defect most, with chemical potentials, counted from the elements at 0 K, of −0.42 eV for Se and 0.00 eV for Te, in equilibrium with solid CdSe from the Materials Project and solid CdTe from the Materials Project. Where the energy is below zero, the defect would form until it had moved the Fermi level. These energies put the crystal 8 meV per atom above its competing phases of other formulas, which is within the functional's error, so it is taken as level with them, which narrows the chemical potentials' range or fixes them.", "At a charge of +2 at least one starting structure didn't settle, or rearranged the whole cell, and is left out.", "These further numbers aren't settled. A state at a charge of +2 isn't counted, since the whole cell rearranged. If it is counted, then by r²SCAN+rVV10's own states, at +2 and 0, the uncounted state at a charge of +2 misses being stable by 1.70 eV."]}, "run_times": {"this_property": ["Our DFT code, r²SCAN single point, 2 runs (8 atoms): 9 s (54 k-points) and 18 s (144 k-points) on 4 vCPUs (Intel Xeon 6975P-C).", "Our DFT code, r²SCAN single point with band energies, 3 runs (8 atoms): from 12 s (96 k-points, bands at 4 k-points) to 24 s (108 k-points, bands at 4 k-points) on 4 vCPUs, summing to 55 s.", "Our DFT code, HSE06 single point (8 atoms, 90 k-points): 1.7 min on 16 vCPUs (AMD EPYC).", "Our DFT code, r²SCAN DFPT Γ-point phonons, permittivity and Born charges with their ground state (8 atoms, 96 k-points, 350-point k-mesh for the density and further k-points of its own for the field's response): 2.7 min on 16 vCPUs (Intel Xeon).", "pydefect, finite-size charge corrections, 13 runs: 2 to 3 s each on 4 vCPUs (AMD EPYC), summing to 29 s.", "Its runs, timed or not, include those on the perfect crystal, and any on an element, but not those behind its hull of competing phases."]}}